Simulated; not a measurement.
{"formula": "AgTe", "space_group": "Pnma", "property": "the gap in a hybrid whose exact exchange follows the crystal's screening at every distance", "method": {"name": "a range-separated dielectric-dependent hybrid, starting from the crystal as relaxed in r²SCAN", "program": "dft", "run_in": "DD-RSH-CAM", "by_quantity": ["band gap: DD-RSH-CAM; without spin–orbit coupling, which may invert its bands"], "in_general": "DD-RSH-CAM (Chen et al., 2018, Phys. Rev. Materials 2, 073803) has full exact exchange at short range, and at long range a share 1/ε∞, by r²SCAN. Elements beyond Ni bring spin–orbit coupling, except beside some lanthanides. Zero-point motion is omitted. On 37 semiconductors without O or Cu, at measured cells, its mean error was 0.16 eV, and plain HSE06's 0.22. Many oxides' gaps are 0.5 to 1 eV too wide. The DFT code gives the permittivity, the screening and the levels. Our own scripts fit the range, and find the band edges, taking levels between the k-mesh's points from a like hybrid of shorter range."}, "notes": ["The DFT code calculated the crystal as relaxed in r²SCAN, with no atom moved, and made its orbitals self-consistent in the dielectric-dependent hybrid DD-RSH-CAM. Here its share of exact exchange falls from 100% at short range to 5.2% at long range, and the rest is PBE's. The share is half way down when two electrons are 0.39 Å apart."], "caution": "Some of these results are doubtful; see the notes after them.", "values": {"band_gap_by_DD-RSH-CAM_in_eV": null, "excess_of_the_least_direct_gap_over_the_band_gap_by_DD-RSH-CAM_in_eV": null, "electronic_permittivity_by_r²SCAN": 19.1, "inverse_range_of_the_screening_in_Å⁻¹": 1.21}, "structure": {"cell": {"a": 20.059, "b": 8.972, "c": 4.766}, "sites": [["Ag", "4c", 0.0583, 0.25, 0.215], ["Ag", "4c", 0.342, 0.25, 0.2085], ["Ag", "8d", 0.0705, -0.0023, 0.5922], ["Te", "4c", 0.2386, 0.25, 0.8095], ["Te", "4c", 0.4789, 0.25, 0.798], ["Te", "8d", 0.157, 0.0212, 0.0531]], "relaxed_in": "r²SCAN", "starting_structure": "a measured one from the Crystallography Open Database"}, "notes_on_the_results": {"notes": ["The share at long range is the inverse of the electronic permittivity, which by perturbation theory in r²SCAN is 19.1, the mean of the principal values 12.5, 20.6 and 24.1. One share is a rough description of screening that differs so much by direction.", "The inverse range, μ = 1.21 Å⁻¹, is fitted to the screening, as calculated at 1956 wavevectors in the random-phase approximation on r²SCAN's bands.", "Band gap in DD-RSH-CAM, without spin–orbit coupling: 0.81 eV, direct, at Γ.", "The gap with the coupling isn't given. With the coupling, r²SCAN's gap is 0.49 eV, but it may be one between inverted bands, which this hybrid would misjudge. In an ordinary gap the coupling makes about the same change in r²SCAN and in the hybrid, and that couldn't be shown here."], "on_the_method": {"caveats": ["The gap with the coupling isn't given. With the coupling, r²SCAN's gap is 0.49 eV, but it may be one between inverted bands, which this hybrid would misjudge."]}}, "run_times": {"this_calculation": ["r²SCAN DFPT permittivity and Born charges with their ground state (32 atoms, 48 k-points, further k-points of its own for the field's response): 6.1 min on 16 vCPUs (AMD EPYC).", "RPA@r²SCAN dielectric matrix at one q-point with its ground state (32 atoms, 2 k-points, 3,578 empty bands, 100 eV screening cutoff): 6.6 min on 16 vCPUs (AMD EPYC).", "DD-RSH-CAM single point, 2 runs (32 atoms, 8 k-points): 3.2 to 4.4 min each on 32 vCPUs.", "DD-RSH-CAM's screened stand-in single point with band energies (32 atoms, 8 k-points, bands at 4 k-points): 6.3 min on 32 vCPUs (AMD EPYC).", "r²SCAN+SOC single point with band energies (32 atoms, 18 k-points, with a search for the band edges over many further k-points): 75 s on 16 vCPUs (AMD EPYC).", "Together these used 11 vCPU-hours."]}}